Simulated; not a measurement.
{"formula": "Rb3Tm2ScTe6", "space_group": "C2/m", "property": "relaxed structure and formation energy", "method": {"name": "r²SCAN+rVV10", "program": "our DFT code"}, "notes": ["A learned potential took the relaxation's first steps, and DFT finished it. No distortion of lower symmetry was looked for, except any that an order of spins or orbitals brings, so the crystal may be unstable against one.", "The hull is built from a list of measured and predicted phases of these elements, in the same method. Most of those were relaxed by a learned potential and then loosely by DFT, which in a few left the potential's cell as it was.", "A label such as Rb1 counts that element's sites, in the structure's order.", "The formation energy is relative to bcc Rb, hcp Tm (taken without spin, though weak 5d moments would lower that metal by about 25 meV per atom in r²SCAN with 4f frozen), hcp Sc (ferromagnetic in r²SCAN+rVV10, unlike the real metal; the moments lower that metal by about 40 meV per Sc atom) and trigonal Te.", "Our list of phases has no other structure of this formula, so none was compared.", "Tm is calculated as trivalent, with its 4f electrons held in the core, so their moment and levels are left out. Its PAW file is pslibrary's, regenerated with an added f projector that was set by agreement with VASP.", "Holding 4f in the core leaves false steps in formation energy from one lanthanide to the next. The energy above the hull mostly cancels these steps. A frozen 4f shell overstates the lanthanides' contraction. In our r²SCAN tests against measured cells, insulators' volumes were typically 2% too large with Pr or Nd and 1 to 2% too small with Dy to Tm, against 0.5% too large with Y, La or Lu. Tm's empty 4f level may really lie below the conduction band, and narrow the gap.", "The gap in r²SCAN+rVV10 is typically 20 to 30% too narrow, by our tests."], "structure": {"cell": {"a": 7.6, "b": 13.163, "c": 8.787, "beta": 106.77}, "sites": [["Rb", "2a", 0, 0, 0], ["Rb", "4g", 0, 0.3306, 0], ["Tm", "4h", 0, 0.1664, 0.5], ["Sc", "2d", 0, 0.5, 0.5], ["Te", "4i", 0.2402, 0, 0.6973], ["Te", "8j", 0.2281, 0.3372, 0.6961]], "relaxed_in": "r²SCAN+rVV10", "before_relaxation": {"source": "a calculated one from the Alexandria database", "space_group": "C2/m", "cell": {"a": 7.685, "b": 13.311, "c": 8.901, "beta": 106.74}, "sites": [["Rb", "2a", 0, 0, 0], ["Rb", "4g", 0, 0.3308, 0], ["Tm", "4h", 0, 0.1663, 0.5], ["Sc", "2d", 0, 0.5, 0.5], ["Te", "4i", 0.2401, 0, 0.695], ["Te", "8j", 0.2271, 0.3374, 0.694]]}}, "values": {"formation_energy_eV_per_atom": -1.57, "energy_above_hull_meV_per_atom": 1, "band_gap_eV": 1.41, "gap_is_direct": false, "least_direct_gap_eV": 1.88, "density_g_per_cm3": 5.54, "volume_Å3_per_atom": 35.07, "magnetic_order_without_4f_moments": "none", "dimensions_of_bonding": 3, "is_polar": false, "nearest_neighbours_Å": {"Sc–Te": 2.97, "Tm–Te": 3.05, "Rb–Te": 3.58}, "neighbours": {"Rb1": "6 Te (4 at 3.58 and 2 at 3.63 Å)", "Rb2": "6 Te (2 at 3.58, 2 at 3.59 and 2 at 3.62 Å)", "Tm": "6 Te at 3.05 Å [TmTe₆ octahedron, angles 85 to 93°]", "Sc": "6 Te (4 at 2.97 and 2 at 2.98 Å) [ScTe₆ octahedron]", "Te1": "1 Sc at 2.98 Å, 2 Tm at 3.05 Å and 3 Rb (2 at 3.59 and 1 at 3.63 Å)", "Te2": "1 Sc at 2.97 Å, 2 Tm at 3.05 Å and 3 Rb (2 at 3.58 and 1 at 3.62 Å)"}, "lowest_mixture_of_other_formulas": [{"formula": "RbTmTe2", "space_group": "P6_3/mmc", "share_of_atoms": 0.667, "formation_energy_eV_per_atom": -1.619, "structure_is_by_analogy": true}, {"formula": "RbScTe2", "space_group": "R-3m", "share_of_atoms": 0.333, "formation_energy_eV_per_atom": -1.474, "structure_is_by_analogy": true}], "energy_above_that_mixture_meV_per_atom": 1}, "notes_on_the_results": {"notes": ["Through its 6 Te, Tm shares edges with 3 Tm and 3 Sc. Through its 6 Te, Sc shares edges with 6 Tm. That count leaves out Rb.", "No moments survive from a start with parallel spins.", "The band gap is indirect, from Γ to the zone-boundary point k = (0, 1, 0). The least direct gap lies at Γ. The calculation leaves out spin–orbit coupling, which may narrow its gap. In our tests on 257 tellurides, it took 0.2 eV off the gap in the median, and up to 0.6. Here k is in the reciprocal axes of the conventional cell.", "A further run with spin–orbit coupling gave no result, since in it the electrons did not reach self-consistency."], "on_the_method": {"known_error": "On compounds with a large volume per atom in our tests, it missed measured formation enthalpies by 0.06 eV per atom and volumes by 1.7% on average. Its competing phases and elements may have used any of our builds. Put on one zero, their energies agreed within 0.13 meV per atom in nine of ten, but about one magnetic run in fifty ended in another state."}}, "run_times": {"relaxation_and_ground_state": ["The learned potential PET-OMat, first guess at the structure, which DFT may not use (12 atoms): 6 s on 4 vCPUs (Intel Xeon).", "Our DFT code, r²SCAN+rVV10 single point (12 atoms, 3×3×3 k-mesh, spin-polarised): 49 s on 4 vCPUs (Intel Xeon).", "Our DFT code, r²SCAN+rVV10 relaxation, 2 runs (12 atoms): 14 s (3×3×3 k-mesh, 5 steps) and 21 s (100 k-points, 2 steps) on 16 vCPUs.", "Our DFT code, r²SCAN+rVV10 single point with band energies, 2 runs (12 atoms, 3×3×3 k-mesh): 16 s (bands at 73 k-points) and 20 s (bands at 33 k-points) on 16 vCPUs (Intel Xeon).", "Our DFT code, r²SCAN+rVV10 single point with band energies (12 atoms, 3×3×3 k-mesh, bands at 8 k-points): 35 s on 4 vCPUs (Intel Xeon)."]}}